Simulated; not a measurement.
{"material": "Ti(0001) on Al-ended Ti₃AlC₂(0001) (312 MAX structure)", "family": "metal films on ceramics with which they would react", "design": {"metal": "Ti(0001)", "substrate": "Ti3AlC2(0001):Al"}, "interface": "Ti(0001) on Al-ended Ti₃AlC₂(0001) (312 MAX structure)", "metal_structure": "hcp", "model": "A clean film on a clean face, at 0 K. It is strained to a common cell with at least six of its atoms to a layer, and never to a smaller one or a multiple of that, even where the two lattices match, so it usually meets the face at many different sites. The work of adhesion is the work to part them, or twice the metal's surface energy if that is less. The contact angle follows from it by the Young–Dupré equation.", "method": "r²SCAN+rVV10 with PAW at 450 eV, in the DFT code. The learned potential PET-MAD searched for the face's reconstruction and the film's placing, and DFT relaxed the lowest that it found, with the ceramic's lower half held and the film's outer layers rigid. There is no dipole correction. The metal's surface energy is for the film's own strain, by r²SCAN+rVV10, with its own PAW datasets and a smooth cutoff centred on 360 eV. The crystal was strained in the plane as the film is, and its planes' spacing was relaxed. A slab of eight such planes, with one cell in the plane and so no room to reconstruct, was relaxed, and counted from that crystal. With no strain that method gives 2.40 J/m², against 2.40 at 450 eV in the DFT code. Each material's crystal, the ceramic's surface energy and an insulator's band edges were calculated once beforehand, and aren't among this design's timed runs. The crystals and edges are from the DFT code, and a surface energy whose method isn't given above is from the DFT code.", "check_against_measurements": {"summary": "This method failed its check. On 45 pairs that would react, changes in the work of adhesion were 1.3 J/m² from those of liquid drops, mostly read at second hand, where 0.45 was allowed and predicting none gives 0.94. Under half of the large changes had the right sign. The drops' works were divided by 0.78, for temperature. A real drop lies on the products of its reaction, while this film lies on the unreacted crystal. The angle was not scored, and the height and any barrier are unchecked.", "properties": {}}, "warnings": ["This face's ending names its highest atoms, or an ionic crystal's highest cation, which needn't make up its whole outer plane."], "caution": "Some of these results are doubtful; see the notes after them.", "work_of_adhesion_J_per_m2": 3.66, "work_to_part_J_per_m2": 3.66, "work_to_part_before_sides_relax_J_per_m2": 4.01, "work_to_part_by_PET_MAD_J_per_m2": 3.49, "given_back_as_sides_relax_J_per_m2": {"film": 0.13, "ceramic": 0.22}, "contact_angle_degrees": 51, "metal_surface_energy_J_per_m2": 2.26, "ceramic_surface_energy_mean_of_both_faces_J_per_m2": 2.29, "first_layer_above_highest_ceramic_atom_angstrom": 2.27, "first_layer_to_nearest_ceramic_atom": {"Ti–Ti": {"least_angstrom": 4.66, "mean_angstrom": 4.72, "film_atoms": 7, "film_atoms_near_the_least": 7, "near_means_within_angstrom": 0.35}, "Ti–C": {"least_angstrom": 5.71, "mean_angstrom": 5.78, "film_atoms": 7, "film_atoms_near_the_least": 7, "near_means_within_angstrom": 0.35}, "Ti–Al": {"least_angstrom": 2.68, "mean_angstrom": 2.73, "film_atoms": 7, "film_atoms_near_the_least": 7, "near_means_within_angstrom": 0.35}}, "in_the_top_angstrom_of_a_cell_of_the_bare_face": "1 Al", "area_angstrom2": 56.9, "film_principal_strains": [0.0464, 0.0464], "angle_as_laid_between_film_shortest_in_plane_bond_and_face_shortest_repeat_degrees": 21.8, "k_mesh": [4, 4, 1], "crystals": ["Ti₃AlC₂ is indexed in P63/mmc, with a = 3.064 Å, c = 18.600 Å, as DFT relaxed it. It started from the Materials Project's entry mp-3747, which PET-MAD relaxed first."], "structure_relaxed_by_PET_MAD": {"cell_angstrom": [[1.532, -7.96, 0.0], [7.66, -2.653, 0.0], [0.0, 0.0, 36.436]], "elements": ["Ti", "Ti", "Ti", "Ti", "Ti", "Ti", "Ti", "C", "C", "C", "C", "C", "C", "C", "Ti", "Ti", "Ti", "Ti", "Ti", "Ti", "Ti", "C", "C", "C", "C", "C", "C", "C", "Ti", "Ti", "Ti", "Ti", "Ti", "Ti", "Ti", "Al", "Al", "Al", "Al", "Al", "Al", "Al", "Ti", "Ti", "Ti", "Ti", "Ti", "Ti", "Ti", "C", "C", "C", "C", "C", "C", "C", "Ti", "Ti", "Ti", "Ti", "Ti", "Ti", "Ti", "C", "C", "C", "C", "C", "C", "C", "Ti", "Ti", "Ti", "Ti", "Ti", "Ti", "Ti", "Al", "Al", "Al", "Al", "Al", "Al", "Al", "Ti", "Ti", "Ti", "Ti", "Ti", "Ti", "Ti", "Ti", "Ti", "Ti", "Ti", "Ti", "Ti", "Ti", "Ti", "Ti", "Ti", "Ti", "Ti", "Ti", "Ti", "Ti", "Ti", "Ti", "Ti", "Ti", "Ti", "Ti"], "positions_angstrom": [[4.596, -6.191, 5.5], [1.532, -6.191, 5.5], [3.064, -3.538, 5.5], [7.66, -6.191, 5.5], [1.532, -0.884, 5.5], [6.128, -3.538, 5.5], [6.128, -8.845, 5.5], [6.128, -7.076, 6.523], [3.064, -7.076, 6.523], [4.596, -4.422, 6.523], [1.532, -4.422, 6.523], [3.064, -1.769, 6.523], [7.66, -4.422, 6.523], [7.66, -9.729, 6.523], [7.66, -7.961, 7.852], [4.596, -7.961, 7.852], [6.128, -5.307, 7.852], [3.064, -5.307, 7.852], [4.596, -2.654, 7.852], [1.532, -2.654, 7.852], [0.0, -0.0, 7.852], [4.596, -6.192, 9.13], [1.532, -6.192, 9.13], [3.064, -3.538, 9.13], [7.66, -6.192, 9.13], [1.532, -0.885, 9.13], [6.128, -3.538, 9.13], [6.128, -8.845, 9.13], [6.128, -7.076, 10.205], [3.064, -7.076, 10.205], [4.596, -4.423, 10.205], [1.532, -4.423, 10.205], [3.064, -1.769, 10.205], [7.66, -4.423, 10.205], [7.66, -9.73, 10.205], [7.66, -7.96, 12.492], [4.596, -7.96, 12.492], [6.128, -5.307, 12.492], [3.064, -5.307, 12.492], [4.596, -2.653, 12.492], [1.532, -2.653, 12.492], [0.0, 0.0, 12.492], [6.127, -7.08, 14.782], [3.065, -7.078, 14.784], [4.597, -4.425, 14.784], [1.536, -4.424, 14.782], [3.064, -1.77, 14.784], [7.66, -4.421, 14.782], [7.661, -9.73, 14.785], [4.596, -6.197, 15.859], [1.535, -6.193, 15.859], [3.067, -3.544, 15.86], [7.66, -6.194, 15.849], [1.53, -0.885, 15.859], [6.13, -3.537, 15.86], [6.124, -8.848, 15.86], [7.66, -7.96, 17.158], [4.579, -7.96, 17.167], [6.128, -5.307, 17.158], [3.071, -5.322, 17.167], [4.595, -2.654, 17.152], [1.532, -2.654, 17.158], [7.668, -2.64, 17.167], [6.125, -7.083, 18.436], [3.064, -7.078, 18.507], [4.621, -4.445, 18.456], [1.538, -4.423, 18.436], [3.033, -1.782, 18.456], [7.656, -4.42, 18.436], [7.666, -9.698, 18.456], [4.645, -6.217, 19.568], [1.529, -6.135, 19.569], [3.103, -3.577, 19.509], [7.659, -6.192, 19.51], [1.484, -0.914, 19.568], [6.141, -3.485, 19.509], [6.074, -8.86, 19.51], [7.064, -7.796, 21.803], [4.36, -8.117, 21.91], [6.57, -4.875, 21.802], [3.322, -5.427, 21.913], [4.596, -2.656, 21.825], [1.682, -3.264, 21.802], [7.63, -2.368, 21.916], [7.263, -14.071, 24.032], [4.936, -11.844, 24.127], [2.573, -9.863, 24.026], [7.783, -11.032, 24.128], [5.651, -8.98, 24.124], [4.6, -15.036, 24.21], [10.081, -15.872, 24.036], [9.193, -14.143, 26.218], [6.759, -12.316, 26.314], [4.33, -10.311, 26.314], [1.923, -8.465, 26.358], [7.276, -9.213, 26.315], [6.374, -15.329, 26.359], [3.958, -13.353, 26.36], [7.446, -13.898, 28.623], [5.038, -12.002, 28.623], [2.631, -10.107, 28.623], [7.884, -10.865, 28.623], [5.476, -8.97, 28.623], [4.601, -15.035, 28.623], [9.853, -15.793, 28.623], [9.197, -14.151, 30.936], [6.789, -12.255, 30.936], [4.382, -10.36, 30.936], [1.975, -8.465, 30.936], [7.227, -9.223, 30.936], [6.352, -15.288, 30.936], [3.944, -13.392, 30.936]]}, "structure_relaxed_by_DFT": {"cell_angstrom": [[1.532, -7.96, 0.0], [7.66, -2.653, 0.0], [0.0, 0.0, 36.436]], "elements": ["Ti", "Ti", "Ti", "Ti", "Ti", "Ti", "Ti", "C", "C", "C", "C", "C", "C", "C", "Ti", "Ti", "Ti", "Ti", "Ti", "Ti", "Ti", "C", "C", "C", "C", "C", "C", "C", "Ti", "Ti", "Ti", "Ti", "Ti", "Ti", "Ti", "Al", "Al", "Al", "Al", "Al", "Al", "Al", "Ti", "Ti", "Ti", "Ti", "Ti", "Ti", "Ti", "C", "C", "C", "C", "C", "C", "C", "Ti", "Ti", "Ti", "Ti", "Ti", "Ti", "Ti", "C", "C", "C", "C", "C", "C", "C", "Ti", "Ti", "Ti", "Ti", "Ti", "Ti", "Ti", "Al", "Al", "Al", "Al", "Al", "Al", "Al", "Ti", "Ti", "Ti", "Ti", "Ti", "Ti", "Ti", "Ti", "Ti", "Ti", "Ti", "Ti", "Ti", "Ti", "Ti", "Ti", "Ti", "Ti", "Ti", "Ti", "Ti", "Ti", "Ti", "Ti", "Ti", "Ti", "Ti", "Ti"], "positions_angstrom": [[4.596, -6.191, 5.5], [1.532, -6.191, 5.5], [3.064, -3.538, 5.5], [7.66, -6.191, 5.5], [1.532, -0.884, 5.5], [6.128, -3.538, 5.5], [6.128, -8.845, 5.5], [6.128, -7.076, 6.523], [3.064, -7.076, 6.523], [4.596, -4.422, 6.523], [1.532, -4.422, 6.523], [3.064, -1.769, 6.523], [7.66, -4.422, 6.523], [7.66, -9.729, 6.523], [7.66, -7.961, 7.852], [4.596, -7.961, 7.852], [6.128, -5.307, 7.852], [3.064, -5.307, 7.852], [4.596, -2.654, 7.852], [1.532, -2.654, 7.852], [0.0, -0.0, 7.852], [4.596, -6.192, 9.13], [1.532, -6.192, 9.13], [3.064, -3.538, 9.13], [7.66, -6.192, 9.13], [1.532, -0.885, 9.13], [6.128, -3.538, 9.13], [6.128, -8.845, 9.13], [6.128, -7.076, 10.205], [3.064, -7.076, 10.205], [4.596, -4.423, 10.205], [1.532, -4.423, 10.205], [3.064, -1.769, 10.205], [7.66, -4.423, 10.205], [7.66, -9.73, 10.205], [7.66, -7.96, 12.492], [4.596, -7.96, 12.492], [6.128, -5.307, 12.492], [3.064, -5.307, 12.492], [4.596, -2.653, 12.492], [1.532, -2.653, 12.492], [0.0, 0.0, 12.492], [6.125, -7.077, 14.778], [3.064, -7.076, 14.777], [4.598, -4.424, 14.777], [1.534, -4.424, 14.778], [3.062, -1.77, 14.777], [7.66, -4.42, 14.778], [7.66, -9.727, 14.777], [4.595, -6.193, 15.855], [1.535, -6.192, 15.855], [3.066, -3.54, 15.854], [7.66, -6.192, 15.846], [1.532, -0.882, 15.855], [6.129, -3.536, 15.854], [6.126, -8.845, 15.854], [7.656, -7.959, 17.142], [4.587, -7.963, 17.144], [6.133, -5.304, 17.142], [3.072, -5.315, 17.144], [4.597, -2.654, 17.133], [1.533, -2.659, 17.141], [7.664, -2.644, 17.144], [6.129, -7.08, 18.425], [3.065, -7.076, 18.457], [4.617, -4.434, 18.432], [1.536, -4.42, 18.425], [3.045, -1.781, 18.432], [7.657, -4.421, 18.425], [7.66, -9.707, 18.432], [4.631, -6.207, 19.523], [1.53, -6.154, 19.524], [3.095, -3.568, 19.493], [7.661, -6.192, 19.498], [1.503, -0.907, 19.523], [6.14, -3.498, 19.493], [6.089, -8.856, 19.494], [7.085, -7.838, 21.811], [4.39, -8.118, 21.842], [6.537, -4.864, 21.812], [3.309, -5.412, 21.842], [4.597, -2.654, 21.794], [1.715, -3.224, 21.813], [7.633, -2.39, 21.843], [7.304, -14.057, 24.071], [4.981, -11.881, 24.128], [2.569, -9.906, 24.076], [7.803, -10.978, 24.127], [5.613, -8.984, 24.127], [4.602, -15.035, 24.165], [10.059, -15.844, 24.074], [9.193, -14.153, 26.208], [6.776, -12.304, 26.286], [4.346, -10.329, 26.289], [1.939, -8.441, 26.329], [7.267, -9.211, 26.288], [6.345, -15.331, 26.328], [3.98, -13.377, 26.33], [7.442, -13.899, 28.59], [5.034, -12.004, 28.59], [2.627, -10.109, 28.59], [7.88, -10.867, 28.59], [5.472, -8.971, 28.59], [4.597, -15.036, 28.59], [9.849, -15.795, 28.59], [9.193, -14.152, 30.903], [6.785, -12.257, 30.903], [4.378, -10.361, 30.903], [1.971, -8.466, 30.903], [7.223, -9.224, 30.903], [6.348, -15.289, 30.903], [3.94, -13.394, 30.903]]}, "notes_on_the_results": {"warnings": ["To fit the cell, the film's area is enlarged by over 5%. The metal's surface energy is that strained film's. The comparison with measurements used unstrained ones, so it doesn't test this one.", "The work to part, the contact angle and any cap on the work of adhesion are the strained film's too. A thick film or a drop would shed the strain, and its values would need a less strained cell.", "By PET-MAD's energies of known phases, these two would react, by 0.04 eV an atom. This is their contact before any new phase has grown."]}, "run_times": ["search of a film's placings with PET-MAD (112 atoms): 100 s on 16 vCPUs (AMD EPYC).", "r²SCAN+rVV10 relaxation of a slab, 5 runs (28 to 112 atoms): 45 to 1,034 s each on 16 vCPUs (AMD EPYC, Intel Xeon).", "r²SCAN+rVV10 relaxation of a metal's crystal and slab, 2 runs (8 atoms): 24 to 31 s each on 16 vCPUs (AMD EPYC, Intel Xeon)."]}